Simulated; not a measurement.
{"formula": "Sr2CuRhO6", "space_group": "I4/m", "property": "magnetic ground state among collinear orders", "method": {"name": "r²SCAN", "program": "dft", "known_error": "On oxides and halides that come out as metals without a U in our tests, it told rightly whether a magnet has a net moment or is an antiferromagnet in 25 of 44, and gave moments to 32 of 38 that have no magnetic order. Its competing phases and elements may have used any of our builds. Put on one zero, their energies agreed within 0.13 meV per atom in nine of ten, but about one magnetic run in fifty ended in another state."}, "notes": ["The moments are spins alone, and a site's is that within a sphere whose radius is about 0.4 of its atom's shortest bond. That holds only a third to three quarters of a 4d or 5d ion's spin.", "A label such as O2 counts that element's sites, in the structure's order.", "Without a U, r²SCAN can turn an insulating oxide or halide with moments into a metal.", "r²SCAN can give a metal moments that are too large, or that the real one lacks, and can choose the wrong order."], "caution": "Some of these results are doubtful; see the notes after them.", "structure": {"cell": {"a": 5.428, "c": 8.123}, "sites": [["Sr", "4d", 0, 0.5, 0.25], ["Cu", "2a", 0, 0, 0], ["Rh", "2b", 0, 0, 0.5], ["O", "4e", 0, 0, 0.2603], ["O", "8h", 0.203, 0.3005, 0]], "relaxed_in": "r²SCAN", "starting_structure": "a calculated one from the Alexandria database"}, "values": {"magnetic_order": "ferromagnetic", "kind_of_order_is_decided_in_this_method": true, "net_moment_μB_per_formula_unit": 4.0, "magnetisation_T": 0.39, "site_moments_μB": {"Cu": 0.78, "Rh": 1.16, "O2": 0.28, "O1": 0.25}, "spin_polarisation_at_fermi_level_percent": -100, "whole_band_gap_of_the_insulating_spin_eV": 2.22, "list_of_orders": [{"order": "parallel spins", "energy_meV_per_magnetic_atom": 0}, {"order": "spins opposed in none of the Cu–Rh pairs at 3.87 Å, half at 3.93 Å and all of the Cu–Cu pairs at 5.61 Å", "energy_meV_per_magnetic_atom": 40}, {"order": "spins opposed in none of the Cu–Rh pairs at 3.87 Å, half at 3.93 Å and none of the Cu–Cu pairs at 5.61 Å", "energy_meV_per_magnetic_atom": 51}, {"order": "Cu opposed to Rh (spins opposed in all of the Cu–Rh pairs at 3.87 Å, all at 3.93 Å and none of the Cu–Cu pairs at 5.61 Å)", "energy_meV_per_magnetic_atom": 111}]}, "ground_state": {"method": "r²SCAN", "program": "dft", "energy_above_hull_meV_per_atom": 25}, "notes_on_the_results": {"notes": ["By their coarse meshes of k-points, the list's energies can be several meV off.", "The polarisation is averaged over about 0.1 eV, and is negative since it favours the minority spin.", "The crystal's relaxation began in space group C2/m with 10 atoms in the primitive cell, and ended within 0.03 Å of the higher symmetry of space group I4/m.", "The pairs that O bridges at over 140° are Cu–O–Rh at 3.84 Å (158°) and 4.06 Å (180°).", "This is the lowest state found from 16 collinear starts. The list's distances and energies, per Cu or Rh atom, are from rougher runs with fewer k-points, on the structure to which parallel spins first relaxed. With the two compared states relaxed and with the full k-points, the best other state lies 8.2 meV per Cu or Rh atom higher. The list leaves out further states, from +56 up.", "Parallel spins gain 11.8 meV per Cu or Rh atom by a distortion that changes the crystal's symmetry, to which an opposed order led, and the comparison allows for that.", "It is a half-metal, with its gap in the majority spin.", "The ground state leaves out spin–orbit coupling, which is strong on Rh, and can change or remove the moments, and with them the order and any gap."]}}